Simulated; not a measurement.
{"formula": "B4C", "space_group": "R-3m", "property": "the band gap as a Kohn–Sham gap plus an explicit derivative discontinuity", "method": {"name": "the GLLB-SC potential, starting from the crystal as relaxed in r²SCAN", "program": "GPAW 26.7.0", "run_in": "GLLB-SC", "in_general": "Kuisma and colleagues' potential (2010) models exact exchange, and jumps when an electron is added. It runs self-consistently on the ground state's structure, in any antiferromagnetic order, without spin–orbit coupling. Against measured gaps (Tran and Blaha's list, 2017), at measured cells, ours err by 0.35 eV without bias for 29 common s–p semiconductors. They average 0.8 eV too high for 19 wide-gap insulators, and 0.9 too low for four copper(I) compounds. GPAW gives the levels and the discontinuity, and our own scripts find the band edges. Any check in JDFTx uses pseudopotentials from an atomic solver of our own, since it can't read GPAW's files.", "caveats": ["This is the ideal B₁₂(CCC) structure that was first published. Real boron carbide has mostly B₁₁C icosahedra and C–B–C chains, and a model of that is calculated apart."]}, "structure": {"cell": {"a": 5.632, "c": 12.076}, "sites": [["B", "18h", 0.1079, 0.8921, 0.3861], ["B", "18h", 0.166, 0.834, 0.1404], ["C", "3a", 0, 0, 0], ["C", "6c", 0, 0, 0.1098]], "relaxed_in": "r²SCAN", "starting_structure": "a calculated one from the Materials Project"}, "values": {"band_gap_in_GLLB-SC_in_eV": 2.67, "excess_of_the_least_direct_gap_over_the_band_gap_in_GLLB-SC_in_eV": 0.05}, "notes_on_the_results": {"notes": ["Band gap in GLLB-SC, by GPAW, on the structure that r²SCAN gave: 2.67 eV, indirect, from a point near k = (0.3, 0, 0.26) to a point near k = (0.54, 0, 0.17). The least direct gap is 2.72 eV, at the zone-boundary point k = (0.5, 0, 0.5). Here k is in the reciprocal axes of the conventional cell.", "The Kohn–Sham levels lie 1.93 eV apart, and the derivative discontinuity raises the empty ones by 0.74 eV.", "Band gap in r²SCAN itself, by our DFT code in the ground state: 1.79 eV, indirect, from a point near k = (0.33, 0, 0.29) to a point near k = (0.54, 0, 0.17)."]}, "run_times": {"this_calculation": ["GPAW, GLLB-SC ground state and band-edge search (15 atoms, 80 k-points): 87 s on 16 vCPUs (AMD EPYC)."]}}